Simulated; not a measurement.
{"formula": "LaCoSn3", "space_group": "Cmmm", "property": "electric field gradients and quadrupole couplings", "method": {"name": "r²SCAN", "program": "dft", "known_error": "In our tests on 74 crystals, none a known magnet or with a U, 83 quadrupole couplings lay typically 10% from the measured ones, but small ones can be far off, and in four salts with nearly degenerate d orbitals Fe's Mössbauer splittings were mostly 1.6 to 3 times too large."}, "notes": ["The gradients are for atoms at rest. Vzz is the tensor's principal value of largest size. A coupling is the size of eQVzz/h, for the isotope's tabulated quadrupole moment Q (Stone, IAEA, INDC(NDS)-0833, 2021). A site's number counts its element's sites in the structure's order.", "Spin–orbit coupling is left out, which can move the gradients at and beside Sn. In our tests it moved some heavy elements' by next to nothing, and Bi's in Bi₂Se₃ by over half.", "The gradients are those of the magnetic state, whose order, uneven filling of the orbitals or slight distortion can give a site a gradient or an asymmetry that the structure's symmetry forbids. Where it makes a site's atoms differ, the largest is given. An NQR line leaves out the hyperfine field of that order, which would split it.", "The remaining notes are on the crystal's structure and ground state.", "r²SCAN puts the magnetic metals Cr, Fe and Co too low in energy beside many of their compounds, so one that has been made can seem unstable, most of all where that element is among its competing phases. r²SCAN puts grey tin, the reference for Sn, about 0.1 eV per atom too far below white tin, the metal (against the real difference in Mehl et al., arXiv:2010.07168). So a metal's formation energy can be about 0.1 eV too high for each Sn atom, as our fit to measured intermetallics also finds, with a wide scatter. That changes its energy above the hull only where elemental Sn is a competing phase.", "r²SCAN can give a metal moments that are too large, or that the real one lacks, and can choose the wrong order."], "caution": "Some of these results are doubtful; see the notes after them.", "values": {"sites": {"La": {"Vzz_1e21_V_per_m2": -2.58, "asymmetry": 0.8, "isotope": "139La", "quadrupole_coupling_size_MHz": 12.8, "highest_NQR_line_MHz": 2.57}, "Co": {"Vzz_1e21_V_per_m2": -3.11, "asymmetry": 0.16, "Vzz_axis": "along b (towards a neighbouring Sn)", "isotope": "59Co", "quadrupole_coupling_size_MHz": 31.6, "highest_NQR_line_MHz": 6.75}, "Sn1": {"Vzz_1e21_V_per_m2": 19.0, "asymmetry": 0.1}, "Sn2": {"Vzz_1e21_V_per_m2": 18.9, "asymmetry": 0.16}, "Sn3": {"Vzz_1e21_V_per_m2": 12.3, "asymmetry": 0.11}}}, "structure": {"cell": {"a": 4.543, "b": 23.899, "c": 4.525}, "sites": [["La", "4i", 0, 0.169, 0], ["Co", "4j", 0, 0.3912, 0.5], ["Sn", "4i", 0, 0.4396, 0], ["Sn", "4j", 0, 0.0606, 0.5], ["Sn", "4j", 0, 0.2871, 0.5]], "relaxed_in": "r²SCAN", "starting_structure": "a calculated one from the Alexandria database"}, "ground_state": {"method": "r²SCAN", "program": "dft", "energy_above_hull_meV_per_atom": 23, "magnetic_order": "ferromagnetic", "kind_of_order_is_decided_in_this_method": false}, "notes_on_the_results": {"notes": ["By Löwdin's projections, Co's d orbitals hold 8.02 electrons, and dxy + dx²−y² − (dxz + dyz)/2 − dz² is −0.13, with z along the axis of Vzz. These counts move charge from anions to cations, so they compare only between sites with like neighbours, and to about 0.03 electron. A positive imbalance makes Vzz more positive, but uneven p orbitals, which aren't counted, often outweigh it.", "At La, Sn1, Sn2 and Sn3, a coarser mesh of k-points may change the gradient by up to a quarter, or by 0.04 × 10²¹ V/m² where it is small.", "The remaining notes are on the crystal's structure and ground state.", "Another structure of this formula, one built by analogy with a form of LaCoGe₃, in space group I4mm, lies 7 meV per atom below the crystal.", "The magnetic order is undecided, since the lowest states are too close to rank with confidence."]}, "run_times": {"this_property": ["r²SCAN single point with electric field gradients, 2 runs (10 atoms, spin-polarised): 41 s (800 k-points) and 92 s (1,800 k-points) on 16 vCPUs (AMD EPYC).", "r²SCAN single point (10 atoms, 432 k-points, spin-polarised): 37 s on 16 vCPUs (Intel Xeon).", "Together these used 45 vCPU-minutes."]}}